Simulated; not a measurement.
{"formula": "ZnSnSbP", "space_group": "I2_12_12_1", "property": "quasiparticle band gap", "method": {"name": "G₀W₀ from HSE06, without phonons or spin–orbit coupling, but for the values that name the coupling", "program": "dft", "known_error": "In our tests on six crystals whose gaps in r²SCAN are too narrow to start from, G₀W₀ from HSE06 without spin–orbit coupling was 0.1 to 0.5 eV wider than the measured gap."}, "notes": ["For the gap with spin–orbit coupling, each band edge is moved as the coupling moves it in r²SCAN.", "The DFT code gives the quasiparticle levels, and our own scripts extrapolate them in plane waves and k-points and interpolate them onto a denser mesh of k-points.", "The remaining notes are on the crystal's structure and ground state.", "The ground state's two gaps alone don't show whether spin–orbit coupling has inverted the bands."], "structure": {"cell": {"a": 5.919, "b": 5.958, "c": 12.005}, "sites": [["Zn", "4c", 0, 0.25, 0.1041], ["Sn", "4c", 0, 0.25, 0.6178], ["Sb", "4a", 0.2104, 0, 0.25], ["P", "4b", 0.25, 0.487, 0]], "relaxed_in": "r²SCAN+rVV10", "starting_structure": "a calculated one from the Open Quantum Materials Database"}, "values": {"band_gap_eV": 0.65, "gap_type": "direct", "valence_top_at": "Γ", "conduction_bottom_at": "Γ", "least_direct_gap_eV": 0.65, "numerical_error_eV": 0.07, "quasiparticle_weight_at_valence_top": 0.76, "quasiparticle_weight_at_conduction_bottom": 0.76, "gap_between_the_same_states_in_HSE06_eV": 0.52, "gap_between_the_same_states_with_bare_exchange_eV": 4.9, "band_gap_with_spin_orbit_eV": 0.55, "least_direct_gap_with_spin_orbit_eV": 0.55}, "ground_state": {"method": "r²SCAN+rVV10", "program": "dft", "energy_above_hull_meV_per_atom": 56, "band_gap_eV": 0.16, "band_gap_with_spin_orbit_eV": 0.06, "magnetic_order": "none"}, "notes_on_the_results": {"notes": ["On 48 k-points, with the screening and the empty bands cut off at 100 eV, G₀W₀'s gap is an unconverged 0.61 eV. Extrapolating the mesh, from 32 and 48 points, changes that by +0.05 eV. Extrapolating the basis, by runs with harder PAW files and cutoffs of up to 260 eV on a coarser mesh, and by a remainder that is fitted to higher cutoffs in small cells, changes it by −0.02 eV. The numerical error is about ±0.07 eV, mostly from the basis.", "With the coupling, r²SCAN's least direct gap is 0.08 eV. Its bands are taken not to be inverted, since the states on the gap's two sides don't exchange their weights on the elements."]}, "run_times": {"this_property": ["G₀W₀@HSE06 quasiparticle energies with their ground state, 5 runs (8 atoms): from 18 s (4 k-points, 585 bands, 105 eV screening cutoff) to 52 s (4 k-points, 2,083 bands, 260 eV screening cutoff) on 16 vCPUs (AMD EPYC), summing to 3.1 min.", "G₀W₀@HSE06 quasiparticle energies with their ground state (8 atoms, 4 k-points, 527 bands, 100 eV screening cutoff): 24 s on 4 vCPUs (AMD EPYC).", "r²SCAN+rVV10 single point with band energies, 2 runs (8 atoms, 128 k-points): 9 s (bands at 1 k-point) and 13 s (bands at 17 k-points) on 4 vCPUs (AMD EPYC).", "r²SCAN single point, 2 runs (8 atoms): 10 s (48 k-points) and 15 s (200 k-points) on 4 vCPUs (AMD EPYC).", "r²SCAN single point with band energies, 3 runs (8 atoms, 128 k-points): from 10 s (bands at 4 k-points) to 28 s (bands at 115 k-points) on 4 vCPUs (AMD EPYC), summing to 50 s.", "r²SCAN+SOC single point with band energies, 2 runs (8 atoms, 75 k-points): 8 s (bands at 7 k-points) and 22 s (with a search for the band edges over many further k-points) on 16 vCPUs (AMD EPYC).", "r²SCAN single point with band energies, 2 runs (8 atoms): 9 s (75 k-points, bands at 7 k-points) and 10 s (128 k-points, bands at 1 k-point) on 4 vCPUs (AMD EPYC).", "Together these used 66 vCPU-minutes."]}}